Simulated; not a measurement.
{"formula": "La3NiPd2Sn3", "space_group": "P-62m", "property": "plasma frequency and Fermi velocity", "method": {"name": "r²SCAN", "program": "The DFT code and BoltzTraP2 26.3.1", "known_error": "In our tests on 28 metals, its plasma frequencies missed the measured ones by 13% in the median and were mostly too high, most of all in the magnets Fe and FeSn, at 1.7 and 2.6 times the measured."}, "notes": ["BoltzTraP2 interpolated the bands from 561 irreducible k-points. The sums over the Fermi surface are at 300 K, without spin–orbit coupling. The plasma frequency is Drude's, unscreened. All electrons are taken to have one mean free path λ, which isn't calculated. Correlations that make electrons heavier are left out."], "structure": {"cell": {"a": 7.684, "c": 4.119}, "sites": [["La", "3f", 0.4117, 0, 0], ["Ni", "1a", 0, 0, 0], ["Pd", "2d", "1/3", "2/3", 0.5], ["Sn", "3g", 0.7619, 0, 0.5]], "relaxed_in": "r²SCAN", "starting_structure": "a calculated one from the Open Quantum Materials Database"}, "values": {"plasma_frequency_eV": 1.99, "rms_fermi_velocity_1e5_m_per_s": 3.98, "resistivity_times_mean_free_path_1e-16_ohm_m2": 50.1, "lowest_plasma_frequency_eV": 1.56, "highest_plasma_frequency_eV": 2.66, "resistivity_times_mean_free_path_along_best_axis_1e-16_ohm_m2": 28.0, "resistivity_times_mean_free_path_along_worst_axis_1e-16_ohm_m2": 83.0}, "ground_state": {"method": "r²SCAN", "program": "dft", "energy_above_hull_meV_per_atom": 0, "magnetic_order": "none"}, "notes_on_the_results": {"notes": ["The plasma frequency is 1.56 eV in the ab plane and 2.66 along c, with a root mean square of 1.99. On their own k-mesh, these sums have 0.22 states per eV and atom at the Fermi level.", "The resistivity times λ is 83.0 × 10⁻¹⁶ Ω m² in the ab plane and 28.0 along c, with a harmonic mean of 50.1."]}, "run_times": {"this_property": ["r²SCAN single point with band energies (9 atoms, 250 k-points, bands at 42 k-points): 27 s on 4 vCPUs (AMD EPYC).", "r²SCAN single point with band energies, 6 runs (9 atoms, 250 k-points): from 15 s (bands at 108 k-points) to 32 s (bands at 320 k-points) on 16 vCPUs (AMD EPYC), summing to 2.6 min.", "BoltzTraP2, band interpolation and Boltzmann transport, 4 runs (9 atoms, 6 bands): from 3 s (228 irreducible k-points) to 6 s (561 irreducible k-points) on 4 vCPUs (AMD EPYC), summing to 17 s.", "Together these used 44 vCPU-minutes."]}}